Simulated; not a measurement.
{"formula": "Rb2Tl2SnCl6", "space_group": "C2/m", "property": "spin–orbit splittings at the band edges", "method": {"name": "r²SCAN with spin–orbit coupling", "program": "dft", "known_error": "In our tests on 11 semiconductors with no atom heavier than tellurium, r²SCAN's split-off energies were typically 5% under the measured ones (in Carrier and Wei, arXiv:cond-mat/0403409), while its gaps are usually too narrow, and its spin splittings have had only one test against measurement (Sakano et al., arXiv:1205.3005)."}, "notes": ["The bands, and so the gap, were made self-consistent with spin–orbit coupling, with no atom moved.", "The crystal has an inversion, which with time reversal keeps every level twofold, so no band's spins are split.", "Coordinates of k are in the reciprocal axes of the conventional cell.", "The remaining notes are on the crystal's structure and ground state.", "Without spin–orbit coupling, the gap in r²SCAN+rVV10 of a halide of Tl or Pb is typically about 10% too narrow.", "With spin–orbit coupling a gap in r²SCAN+rVV10 is usually too narrow, so it needn't be nearer the real one than the gap without."], "structure": {"cell": {"a": 8.185, "b": 13.16, "c": 7.405, "beta": 109.97}, "sites": [["Rb", "4g", 0, 0.3446, 0], ["Tl", "4h", 0, 0.182, 0.5], ["Sn", "2a", 0, 0, 0], ["Cl", "4i", 0.2003, 0, 0.7507], ["Cl", "8j", 0.2225, 0.1538, 0.2269]], "relaxed_in": "r²SCAN+rVV10", "starting_structure": "a calculated one from the Alexandria database"}, "values": {"r²SCAN_gap_without_the_coupling_eV": 3.07, "r²SCAN_gap_with_the_coupling_eV": 2.83, "valence_top_at": "Γ", "conduction_bottom_at": "zone-boundary point k = (0, 1, 0)", "valence_spin_splitting_meV": 0, "valence_spin_splitting_coefficient_α_eV_Å": 0, "conduction_spin_splitting_meV": 0, "conduction_spin_splitting_coefficient_α_eV_Å": 0}, "ground_state": {"method": "r²SCAN+rVV10", "program": "dft", "energy_above_hull_meV_per_atom": 68, "magnetic_order": "none"}, "notes_on_the_results": {"notes": ["Without the coupling, neither edge is a threefold level that lies clear of the other bands, so no split-off energy is given."]}, "run_times": {"this_property": ["r²SCAN single point, 2 runs (11 atoms): 7 s (3×3×3 k-mesh) and 18 s (5×5×5 k-mesh) on 4 vCPUs (Intel Xeon).", "r²SCAN single point with band energies (11 atoms, 3×3×3 k-mesh, bands at 76 k-points): 11 s on 16 vCPUs (Intel Xeon).", "r²SCAN single point with band energies (11 atoms, 3×3×3 k-mesh, bands at 20 k-points): 12 s on 4 vCPUs (Intel Xeon).", "r²SCAN+SOC single point with band energies (11 atoms, 3×3×3 k-mesh, with a search for the band edges over many further k-points): 18 s on 16 vCPUs (Intel Xeon).", "Together these used 10 vCPU-minutes."]}}